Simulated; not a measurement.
{"formula": "Sc3ZrIn4", "space_group": "Pmma", "property": "orbital make-up of the electronic states", "method": {"name": "r²SCAN, with Löwdin's projections of the states", "program": "our DFT code", "known_error": "In our tests on 61 crystals, our DFT code and VASP agreed within 0.05 eV on a centre and 1 point on a share nine times in ten, but another choice of orbitals often changes a share by 10 to 60% of itself, and typically moves a centre by 0.1 eV, or by 0.3 for an early metal's d and 0.7 for a metal's p."}, "notes": ["Our DFT code projects the states on free atoms' orbitals, made orthogonal by Löwdin's method, and our own script averages over energy, so counts and shares are approximate.", "A shell's centre is the mean energy of the middle 80% of its filled states, over all its element's atoms, and its marks are the means around their 10% and 90% points. Its count includes its share of the bonds, so a formally empty shell has one too.", "Energies are from the Fermi level, and states are counted down to −17 eV. A shell may have gaps between its marks, so its centre is a mean and needn't be a level. Weight in a distant band can pull a mark far out, and the centre too.", "Densities of states are of both spins, and are converged to about 5%, except beside narrow peaks and in dips. Those at the Fermi level are averaged over about 0.1 eV, so beside a steep edge they take in its tail.", "The rest of the states lies in shells that aren't named, such as most elements' outer s, or in no orbital, as between the atoms. Most metals' empty p shells aren't projected on, so their neighbours' counts and shares take in part of that weight.", "The d shell of Sc is wide enough to take in part of the neighbours' states, so its weight in the filled states and at the Fermi level can be too high.", "These states are calculated without spin–orbit coupling, which would split In 5p.", "The remaining notes are on the crystal's structure and ground state.", "r²SCAN can give a metal moments that are too large, or that the real one lacks, and can choose the wrong order."], "caution": "The crystal's structure or ground state is in some doubt; see the notes after the results.", "values": {"filled_shells": {"Sc 3d": {"electrons_per_atom": 1.9, "centre_eV": -1.46, "lower_mark_eV": -4.6, "upper_mark_eV": -0.2}, "Zr 4d": {"electrons_per_atom": 3.2, "centre_eV": -1.7, "lower_mark_eV": -4.7, "upper_mark_eV": -0.3}, "In 5s": {"electrons_per_atom": 1.1, "centre_eV": -6.04, "lower_mark_eV": -8.2, "upper_mark_eV": -2.9}, "In 5p": {"electrons_per_atom": 2.4, "centre_eV": -2.67, "lower_mark_eV": -6.4, "upper_mark_eV": -0.8}}, "states_at_the_fermi_level_per_eV_per_atom": 0.52, "mean_states_per_eV_per_atom_in_ranges_from_the_fermi_level": {"−1.5 to 0 eV": 0.65, "−0.3 to 0 eV": 0.65, "0 to 0.3 eV": 0.45, "0 to 1.5 eV": 0.75}, "shares_at_the_fermi_level_percent": {"Sc 3d": 56, "Zr 4d": 19, "In 5p": 18, "In 5s": 2, "the rest": 5}, "states_at_the_fermi_level_per_eV_per_atom_of_its_element": {"Sc 3d": 0.78, "Zr 4d": 0.81, "In 5s": 0.019, "In 5p": 0.18}}, "structure": {"cell": {"a": 10.276, "b": 6.425, "c": 5.392}, "sites": [["Sc", "2a", 0, 0, 0], ["Sc", "2e", 0.25, 0, 0.3467], ["Sc", "2f", 0.25, 0.5, 0.3503], ["Zr", "2b", 0, 0.5, 0], ["In", "4h", 0, 0.2491, 0.5], ["In", "4k", 0.25, 0.2488, 0.8521]], "relaxed_in": "r²SCAN", "starting_structure": "a calculated one from the Alexandria database"}, "ground_state": {"method": "r²SCAN", "program": "our DFT code", "energy_above_hull_meV_per_atom": 37, "magnetic_order": "antiferromagnetic", "kind_of_order_is_decided_in_this_method": false}, "notes_on_the_results": {"notes": ["Within 1.5 eV of the Fermi level the density of states, per eV and atom and averaged over about 0.1 eV, is highest (1.03) at the upper end of that range. Within 1.5 eV of the Fermi level it is lowest (0.42) at −0.50 eV.", "The remaining notes are on the crystal's structure and ground state.", "The magnetic order is undecided, since the lowest states are too close to rank with confidence."]}, "run_times": {"this_property": ["Our DFT code, r²SCAN single point with density of states, 2 runs (32 atoms, 96 k-points, 420-point k-mesh for the density of states, spin-polarised): 10 to 13 min each on 16 vCPUs (AMD EPYC)."]}}